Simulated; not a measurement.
{"title": "On ZnF₂(110), one Zn atom takes 1 CF₃COO in exchange for the surface's halide", "sort": "ligand exchange", "process": "A model of a step in thermal atomic layer etching. Materials and reagents are varied systematically, so this pair needn't be a known or workable etch.", "surface": "ZnF₂(110). The reacting atom is one of the top Zn atoms, chosen for its low coordination. It starts with 5 F as neighbours, of which no F is terminal.", "notation": "Each energy is that of its equation's right side less the left, so it's negative where energy is released. What isn't in square brackets is a gas.", "series": [{"series": "On fluorides and fluorinated surfaces, a metal atom takes 1 CF₃COO in exchange for the surface's halide", "what_changes": "the surface", "here": "ZnF₂(110)"}, {"series": "On ZnF₂(110), one Zn atom takes 1 of an anionic ligand in exchange for the surface's halide", "what_changes": "the ligand", "here": "CF₃COO"}, {"series": "On ZnF₂(110), one Zn atom takes one CF₃COO after another", "what_changes": "their number", "here": 1}], "method": {"slab": "The slab was cut from the crystal, at r²SCAN+rVV10's lattice, as a stoichiometric and nonpolar one whose ending the learned potential PET-MAD chose. Both its sides were relaxed in r²SCAN+rVV10 before its lowest atoms were held. For this record DFT relaxed all but the 40 held atoms of the slab's 144 (Zn₄₈F₉₆), in a periodic cell of 13.24 by 14.13 Å at 62° (1.65 nm²) that is 30 Å high.", "dft": "Plane-wave PAW DFT in our DFT code, with a cutoff of 570 eV (around which the plane waves fade out), the Γ point alone, Gaussian smearing of 0.02 eV and a dipole correction. Each gas is one molecule in a box, at the same cutoff. Structures were converged on r²SCAN+rVV10's own forces, to 0.03 eV/Å unless a doubt says otherwise, by our optimiser, in which a learned potential only chooses the next point. Each energy is then a single point with a search for lower electronic states, magnetic ones included. The values in HSE06-D3(BJ), rev-vdW-DF2, RPBE and ωB97M-V are such single points on r²SCAN+rVV10's structures, and not those methods' own minima or saddles. RPBE has no dispersion term, so can put a state that dispersion binds, as it does a large adsorbed molecule, far too high.", "search": "Each changed surface was searched with the potential PET-MAD-S 1.6, learned from r²SCAN without spin, with D3(BJ) added, in 144 to 624 relaxations from random starts, short hot dynamics, ligands placed anew and hops of anions. Only forms in which every ligand is whole and bonded to the reacting atom, and no other metal atom has moved by over 1.6 Å, were counted. Those counts include a deeper search, from new starts and with more moves of anions, for the surface without its Zn atom and 2 F. The vacancy was also searched without the limit on moves. Molecules' shapes and spins were searched with the learned potential OrbMol-v2. DFT relaxed the lowest one or few of each, and its own lowest is given. A lower form may exist.", "crystal": "The bulk crystal is ZnF₂ in the space group P4_2/mnm, relaxed in r²SCAN+rVV10, with a 5×5×7 mesh of k-points."}, "known_errors": ["This sort missed our check against the temperatures at which chlorosilanes and TiCl₄ begin to etch fluoride powders, which tests only an order. Over 17 cases, the energy of an atom's whole removal from one flat face in r²SCAN+rVV10 put 28 of 38 like pairs (74%) in the measured order, where the mark was 75% and chance gives 50%. Those cases rest on seven slabs, and no other ligand or sort of surface was tested.", "A search with twice the effort and another seed led DFT to a form of one of the changed surfaces over 0.1 eV lower in 11 of 46 repeated cases (by up to 1.33 eV). Those repeats were made without any deeper search. On halides, slabs with 1.5 to 2.1 times the atoms changed 12 cases' energies by 0.076 eV on average (2.1% of their mean size), and by at most 0.22. VASP, on the same structures and where it found the same total moments, changed 26 cases' energies by 0.035 eV on average (1.3% of their mean size), and by at most 0.18. A finer k-mesh changed 24 cases' energies by 0.007 eV on average (0.2% of their mean size), and by at most 0.08.", "With two or more ligands on the atom, one search alone can miss a far lower form. ", "Molecules and crystals passed our check of the changes between like cases, against measured or tabulated enthalpies, which include the vibrations that these energies lack. r²SCAN+rVV10's mean errors, with their shares of the enthalpies' mean size, were 0.17 eV (5%) for 19 sublimations of halides, 0.10 eV (9%) for 13 gaseous dimers and adducts, 0.31 eV (33%) for 9 gas reactions that each exchange two to four F for Cl (half of it from InF₃ alone) and 0.33 eV (35%) for 4 reactions that form gaseous acetylacetonates. In the first two groups its values mostly lie above the enthalpies. On r²SCAN+rVV10's structures the four shares were 4, 8, 50 and 52% in HSE06-D3(BJ); 11, 10, 39 and 46% in rev-vdW-DF2; 43, 42, 41 and 53% in RPBE; 4, 5, 35 and 24% in ωB97M-V.", "Energies are electronic ones, extrapolated to no smearing, with no zero-point, thermal or entropy terms and no spin–orbit coupling. They hold for this slab and coverage, and the slab's size wasn't varied for this case.", "These are differences between minima. No barrier was calculated, nor any decomposition of the ligands, and each gas is the one written molecule, though some would condense or form larger ones."], "values": [{"quantity": "energy to take up the last ligand from its acid", "definition": "[the starting surface] + CF₃COOH → [the surface with 1 CF₃COO on its Zn atom and 1 F fewer] + HF", "eV": {"r²SCAN+rVV10": -0.65, "HSE06-D3(BJ)": -0.58, "rev-vdW-DF2": -0.52, "RPBE": 0.03, "ωB97M-V": -0.67}, "agreement": "The 4 methods with dispersion agree on the sign, and span 0.15 eV, or 23% of r²SCAN+rVV10's value."}, {"quantity": "energy for the atom to leave with its ligands", "definition": "[the surface with 1 CF₃COO on its Zn atom and 1 F fewer] → [the surface without its Zn atom and 2 F] + ZnF(CF₃COO)", "eV": {"r²SCAN+rVV10": 4.55, "HSE06-D3(BJ)": 4.03, "rev-vdW-DF2": 3.57, "RPBE": 1.82, "ωB97M-V": 4.38}, "agreement": "The 4 methods with dispersion agree on the sign, and span 0.98 eV, or 22% of r²SCAN+rVV10's value. RPBE, without dispersion, has the same sign as r²SCAN+rVV10."}, {"quantity": "energy for the atom to leave as its plain halide", "definition": "[the starting surface] → [the surface without its Zn atom and 2 F] + ZnF₂", "eV": {"r²SCAN+rVV10": 4.03, "HSE06-D3(BJ)": 3.59, "rev-vdW-DF2": 3.09, "RPBE": 1.83, "ωB97M-V": 3.85}, "agreement": "The 4 methods with dispersion agree on the sign, and span 0.94 eV, or 23% of r²SCAN+rVV10's value. RPBE, without dispersion, has the same sign as r²SCAN+rVV10."}, {"quantity": "energy of the whole removal from this site", "definition": "[the starting surface] + CF₃COOH → [the surface without its Zn atom and 2 F] + ZnF(CF₃COO) + HF", "eV": {"r²SCAN+rVV10": 3.9, "HSE06-D3(BJ)": 3.45, "rev-vdW-DF2": 3.05, "RPBE": 1.84, "ωB97M-V": 3.72}, "agreement": "The 4 methods with dispersion agree on the sign, and span 0.85 eV, or 22% of r²SCAN+rVV10's value. RPBE, without dispersion, has the same sign as r²SCAN+rVV10."}, {"quantity": "energy of the vacancy's healing", "definition": "[the surface without its Zn atom and 2 F] → [the surface without its Zn atom and 2 F, with its other metal atoms free to change sites]", "eV": {"HSE06-D3(BJ)": -0.65, "rev-vdW-DF2": -0.64, "RPBE": -0.57, "ωB97M-V": -0.68}}, {"quantity": "energy of the whole removal from the bulk crystal", "definition": "[one Zn atom's share of the bulk crystal] + CF₃COOH → ZnF(CF₃COO) + HF", "eV": {"r²SCAN+rVV10": 2.72, "HSE06-D3(BJ)": 2.44, "rev-vdW-DF2": 2.12, "RPBE": 1.29, "ωB97M-V": 2.59}, "agreement": "The 4 methods with dispersion agree on the sign, and span 0.60 eV, or 22% of r²SCAN+rVV10's value. RPBE, without dispersion, has the same sign as r²SCAN+rVV10."}], "notes": ["The energies of leaving and removal are to the vacancy at the atom's own site. Adding the energy of healing gives them once its neighbours have moved."], "states": {"about": "All of these are r²SCAN+rVV10's, unless a key names another method. An atom's number is its place in the cell, and a bonded neighbour is any atom within about 1.3 times the sum of the covalent radii. A slab's gap and edges are those of the whole thin slab at its k-points, surface states and underside included, so they aren't the material's own. Where a molecule has no bound empty level, its LUMO is a state of its box. The dipole is the whole cell's, and is positive where its positive end is on top. Numbers differ from state to state. Positions are those of the reacting atom, its ligands and their bonded neighbours, or of the atoms around a vacancy, with the vacuum along +z.", "each": [{"state": "the starting surface", "formula": "Zn₄₈F₉₆", "bonded_neighbours_Å": {"Zn43": "F87 1.96, F100 2.00, F120 2.00, F97 2.00, F123 2.00"}, "bonds_that_tie_it_to_the_surface_Å": {"Zn43": [1.96, 2.0, 2.0, 2.0, 2.0]}, "bader_charges_e": {"Zn43": 1.52}, "gap_eV": {"r²SCAN+rVV10": 3.79, "HSE06-D3(BJ)": 5.55}, "band_edges_from_the_vacuum_eV": {"r²SCAN+rVV10": {"highest_filled": -8.34, "lowest_empty": -4.55}, "HSE06-D3(BJ)": {"highest_filled": -9.63, "lowest_empty": -4.08}}, "dipole_e_Å": -0.05, "positions_Å": "Zn43 9.98 6.24 13.81; F87 9.83 6.24 11.85; F97 11.22 4.68 13.87; F100 11.22 7.80 13.88; F120 8.77 4.68 14.12; F123 8.77 7.80 14.12"}, {"state": "the surface with 1 CF₃COO on its Zn atom and 1 F fewer", "formula": "Zn₄₈C₂O₂F₉₈", "other_starts_relaxed_by_dft_lie_higher_by_eV": [0.1, 0.37, 0.43], "bonded_neighbours_Å": {"Zn43": "O150 2.01, F87 2.04, F119 2.04, F122 2.04, F97 2.09, F99 2.10"}, "bonds_that_tie_it_to_the_surface_Å": {"Zn43": [2.04, 2.04, 2.04, 2.09, 2.1]}, "ligands'_bonds_to_metal_atoms_Å": ["CF₃COO: O144–Zn22 2.11, O144–Zn24 2.12, O150–Zn43 2.01"], "rise_from_its_starting_place_Å": 0.15, "bader_charges_e": {"Zn43": 1.51, "O144": -1.27, "O150": -1.21, "sum over the ligands": -0.72}, "gap_eV": {"r²SCAN+rVV10": 3.83, "HSE06-D3(BJ)": 5.59}, "band_edges_from_the_vacuum_eV": {"r²SCAN+rVV10": {"highest_filled": -8.41, "lowest_empty": -4.58}, "HSE06-D3(BJ)": {"highest_filled": -9.7, "lowest_empty": -4.11}}, "dipole_e_Å": -0.07, "positions_Å": "Zn22 13.28 4.64 13.87; Zn24 13.30 7.85 13.83; Zn43 10.07 6.24 13.96; F87 9.84 6.24 11.93; F97 11.27 4.56 13.63; F99 11.29 7.91 13.61; F119 8.79 4.65 14.11; F122 8.80 7.83 14.11; O144 12.99 6.25 15.19; C145 12.04 6.36 16.03; C146 12.46 6.59 17.51; F147 12.33 5.43 18.17; F148 11.68 7.50 18.08; F149 13.73 6.99 17.60; O150 10.83 6.30 15.82"}, {"state": "CF₃COOH", "formula": "C₂HO₂F₃", "bonded_neighbours_Å": {"H1": "O2 0.97"}, "bader_charges_e": {"H1": 0.61, "O8": -1.18}}, {"state": "HF", "formula": "HF", "bonded_neighbours_Å": {"H1": "F2 0.92"}, "bader_charges_e": {"H1": 0.72, "F2": -0.72}}, {"state": "the surface without its Zn atom and 2 F", "formula": "Zn₄₇F₉₄", "other_starts_relaxed_by_dft_lie_higher_by_eV": [0.1, 0.11], "bonded_neighbours_Å": {"F86": "Zn15 1.92, Zn17 1.93", "F96": "Zn42 1.90, Zn22 1.92", "F99": "Zn24 1.90, Zn43 1.91", "F119": "Zn42 1.91, Zn36 1.92", "Zn43": "F128 1.88, F99 1.91, F90 1.99, F124 2.08, F102 2.10", "Zn36": "F131 1.91, F119 1.92, F121 1.96, F118 2.06, F120 2.14", "Zn38": "F128 1.93, F132 1.93, F131 1.95, F123 2.15, F122 2.17, F121 2.22", "Zn22": "F127 1.92, F96 1.92, F97 1.97, F94 2.00, F95 2.18"}, "gap_eV": {"r²SCAN+rVV10": 3.79, "HSE06-D3(BJ)": 5.56}, "dipole_e_Å": 0.13, "positions_Å": "Zn22 13.20 4.50 13.74; Zn36 6.74 4.86 13.82; Zn38 6.72 7.88 14.09; Zn43 10.00 9.27 13.84; F86 9.79 6.23 11.87; F96 11.29 4.52 13.95; F99 11.41 7.98 13.91; F119 8.34 4.06 14.52"}, {"state": "ZnF(CF₃COO)", "formula": "ZnC₂O₂F₄", "bonded_neighbours_Å": {"Zn1": "F2 1.73, O3 2.00, O9 2.04, C4 2.31"}, "bader_charges_e": {"Zn1": 1.36, "O3": -1.19, "O9": -1.19}, "homo_lumo_gap_eV": {"r²SCAN+rVV10": 5.57, "HSE06-D3(BJ)": 7.08}, "positions_Å": "Zn1 7.32 9.74 9.59; F2 6.43 10.92 10.50; O3 7.38 7.95 8.70; C4 8.58 8.22 8.40; C5 9.38 7.16 7.61; F6 10.59 7.61 7.29; F7 9.51 6.06 8.36; F8 8.72 6.84 6.49; O9 9.11 9.31 8.73"}, {"state": "ZnF₂", "formula": "ZnF₂", "bonded_neighbours_Å": {"Zn1": "F3 1.71, F2 1.71"}, "bader_charges_e": {"Zn1": 1.36, "F3": -0.68}}, {"state": "the surface without its Zn atom and 2 F, with its other metal atoms free to change sites", "formula": "Zn₄₇F₉₄", "other_starts_relaxed_by_dft_lie_higher_by_eV": [0.11], "bonded_neighbours_Å": {"Zn38": "F122 1.93, F86 1.97, F96 2.01, F120 2.03, F131 2.03", "F86": "Zn38 1.97, Zn15 2.03, Zn17 2.03", "F96": "Zn42 1.98, Zn38 2.01, Zn22 2.12", "F120": "Zn24 2.03, Zn43 2.03, Zn38 2.03", "Zn43": "F122 1.93, F90 1.97, F101 2.01, F120 2.03, F123 2.03", "Zn42": "F82 1.96, F96 1.98, F115 2.00, F93 2.01, F131 2.02", "Zn24": "F128 1.94, F127 1.94, F120 2.03, F98 2.03, F99 2.14, F97 2.14", "Zn36": "F119 1.88, F130 1.91, F117 2.01, F118 2.07, F131 2.07"}, "gap_eV": {"r²SCAN+rVV10": 3.79, "HSE06-D3(BJ)": 5.55}, "dipole_e_Å": 0.3}]}, "run_times": ["r²SCAN+rVV10 relaxation in our DFT code, with the learned potential PET-MAD choosing the steps, 10 runs (141 to 150 atoms): 34 to 150 s each on 16 vCPUs (AMD EPYC).", "r²SCAN+rVV10 single point in our DFT code, with a search for lower electronic states, 10 runs (141 to 150 atoms): 64 to 364 s each on 16 vCPUs (AMD EPYC, AMD EPYC 9755, Intel Xeon, Intel Xeon 6975P-C).", "search for low forms with the learned potential PET-MAD and D3(BJ), 4 runs (141 to 150 atoms): 1,941 to 4,785 s each on 16 vCPUs (AMD EPYC, Intel Xeon).", "search for low forms with the learned potential PET-MAD and D3(BJ), 2 runs (141 to 144 atoms): 1,988 to 2,667 s each on 32 vCPUs (AMD EPYC, Intel Xeon).", "rev-vdW-DF2 single point in our DFT code, with a search for lower electronic states, 4 runs (141 to 150 atoms): 45 to 163 s each on 16 vCPUs (AMD EPYC, AMD EPYC 9755).", "RPBE single point in our DFT code, with a search for lower electronic states, 4 runs (141 to 150 atoms): 33 to 97 s each on 16 vCPUs (AMD EPYC, AMD EPYC 9755).", "HSE06-D3(BJ) single point in our DFT code, with a search for lower electronic states, 2 runs (141 to 144 atoms): 16 to 18 s each on one H200.", "ωB97M-V single point in our DFT code, with a search for lower electronic states, 2 runs (141 to 144 atoms): 42 to 44 s each on one H200.", "HSE06-D3(BJ) single point in our DFT code, with a search for lower electronic states, 2 runs (141 to 150 atoms): 18 s each on one H100.", "ωB97M-V single point in our DFT code, with a search for lower electronic states, 2 runs (141 to 150 atoms): 42 to 43 s each on one H100.", "search for a molecule's low forms with the learned potential OrbMol-v2, 4 runs (2 to 9 atoms): 10 to 22 s each on 8 vCPUs (AMD EPYC, Intel Xeon).", "r²SCAN+rVV10 relaxation of a molecule in our DFT code, with the learned potential OrbMol-v2 choosing the steps, 4 runs (2 to 9 atoms): 12 to 41 s each on 16 vCPUs (AMD EPYC, Intel Xeon).", "r²SCAN+rVV10 single point of a molecule in our DFT code, with a search for lower electronic states, 4 runs (2 to 9 atoms): 30 to 213 s each on 8 vCPUs (AMD EPYC, Intel Xeon).", "rev-vdW-DF2 single point of a molecule in our DFT code, with a search for lower electronic states, 4 runs (2 to 9 atoms): 16 to 127 s each on 8 vCPUs (AMD EPYC, Intel Xeon).", "RPBE single point of a molecule in our DFT code, with a search for lower electronic states, 4 runs (2 to 9 atoms): 9 to 83 s each on 8 vCPUs (AMD EPYC, Intel Xeon).", "HSE06-D3(BJ) single point of a molecule in our DFT code, with a search for lower electronic states (8 atoms): 15 s on one H200.", "ωB97M-V single point of a molecule in our DFT code, with a search for lower electronic states (8 atoms): 19 s on one H200.", "HSE06-D3(BJ) single point of a molecule in our DFT code, with a search for lower electronic states, 2 runs (2 to 3 atoms): 19 to 22 s each on 8 vCPUs (AMD EPYC).", "ωB97M-V single point of a molecule in our DFT code, with a search for lower electronic states, 2 runs (2 to 3 atoms): 60 to 66 s each on 8 vCPUs (AMD EPYC).", "HSE06-D3(BJ) single point of a molecule in our DFT code, with a search for lower electronic states (9 atoms): 45 s on 16 vCPUs (AMD EPYC).", "ωB97M-V single point of a molecule in our DFT code, with a search for lower electronic states (9 atoms): 164 s on 16 vCPUs (Intel Xeon).", "r²SCAN+rVV10 single point of the bulk crystal in our DFT code, with a search for lower electronic states (6 atoms): 3 s on 16 vCPUs (AMD EPYC).", "rev-vdW-DF2 single point of the bulk crystal in our DFT code, with a search for lower electronic states (6 atoms): 4 s on 16 vCPUs (AMD EPYC).", "RPBE single point of the bulk crystal in our DFT code, with a search for lower electronic states (6 atoms): 3 s on 16 vCPUs (AMD EPYC).", "HSE06-D3(BJ) single point of the bulk crystal in our DFT code, with a search for lower electronic states (6 atoms): 47 s on 16 vCPUs (AMD EPYC).", "ωB97M-V single point of the bulk crystal in our DFT code, with a search for lower electronic states (6 atoms): 15 s on one H200."]}